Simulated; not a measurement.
{"material": "amorphous SiO₂/largely crystalline HfO₂ with an oxide layer of 75% Ge and 25% Th", "family": "dipole layers between amorphous silica and largely crystalline hafnia", "design": {"dopant": "Ge", "codopant": "Th", "share": 25}, "added_cations_1e14_per_cm2": {"Ge": 5.44, "Th": 1.81}, "method": "Learned potentials made this structure. NEP89 quenched the two films, and PET-MAD relaxed them, and then, with every mass set to 25 u, melted the middle of the stack at 5000 K, held it at 3200 K for 4.5 ps, cooled it to 1400 K in 9 ps and then to 100 K, and relaxed it. r²SCAN at 500 eV (PAW, Γ point, dipole correction) then relaxed it for up to 12 steps, towards 0.12 eV/Å. Atoms tagged 0 stayed where the potentials put them, and those tagged 2 moved as one body. The undoped stacks' and crystalline oxides' values were calculated beforehand in the DFT code, with the same PAW files. A threshold shift is the vacuum step of a blank, which is the same stack with a layer of HfO₂, less this stack's.", "check_against_measurements": "This method missed its check: for six elements, differences between mean shifts were 0.32 V off, where 0.25 was allowed and predicting no change gives 0.44. That supports a large change's direction, and not its size. The other quantities are unchecked. No measured shift was compared for Ge. No measured shift was compared for Th.", "limits": "There is no silicon channel, gate metal or fixed charge, and the layer was put at the interface by hand. The potentials have no explicit long-range electrostatics. PET-MAD's energies favour large dipoles more than r²SCAN's do, so it probably exaggerates differences between layers. The slab's free faces can set its gap. The melt's height is fixed by an assumed volume for each oxide, which the added thickness mostly repeats.", "note": "This is one small glass. Its step scatters from glass to glass by 0.6 to 1.2 V, depending on the layer, so only the mean of many is a prediction. A state's shares are as the DFT code divides it among the atoms, and another division would give other shares.", "zero_of_the_shifts": "The blank only adds HfO₂ to HfO₂, which should shift nothing, yet its vacuum step lies 0.26 ± 0.05 V from that of the stack with no layer, for an unknown cause. So the zero of these shifts is unsure by about that much, and those from the blank were mostly more negative than the measured ones. This layer's mean shift is negative from the blank and positive from the stack with no layer, so the calculation doesn't show which way it moves a threshold.", "threshold_shift_of_all_cells_V": {"mean": -0.106, "standard_error": 0.07, "cells": 124, "mean_from_the_stack_with_no_layer": 0.166}, "r2SCAN": {"vacuum_step_hafnia_less_silica_eV": -1.596, "slab_gap_eV": 3.779, "highest_filled_state_shares": {"O": 0.93, "Si": 0.0, "Hf": 0.01, "Ge": 0.01, "Th": 0.05}, "lowest_empty_state_shares": {"O": 0.55, "Si": 0.01, "Hf": 0.16, "Ge": 0.28, "Th": 0.01}, "threshold_shift_V": 0.244, "largest_force_left_eV_per_angstrom": 0.105, "dopants": {"Ge": {"effective_coordination_number": 3.93, "oxygen_bond_angstrom": 1.758, "share_of_its_oxygens_on_Si": 0.1, "share_of_its_oxygens_on_Hf": 0.55}, "Th": {"effective_coordination_number": 5.17, "oxygen_bond_angstrom": 2.305, "share_of_its_oxygens_on_Si": 0.18, "share_of_its_oxygens_on_Hf": 0.55}}, "Si_O_Si_bridges": 46, "oxygens_on_one_Si": 4, "O_O_bonds": 0}, "structure_from_the_learned_potentials": {"cell_angstrom": [10.5, 10.5, 29.0], "elements": "O O O O Si O O Si O Si O Si O O O O O Si Si O O Si Si Si O Si O O O Si O O O Si Si O O O Si O Si O O Si O Si O O Si O O O O O Si O O O O O O Si O Si Si O O O Si O O Si O O Hf O O O O O Hf O Hf Hf O O O Hf Hf O Hf Hf O O Hf Hf O O O O O O O O O Hf O O Hf Hf O O O O O O O Hf O O O Hf Hf Hf O Hf Hf O O O Hf O O O Hf O O O Hf O Hf O Hf O O O Ge O O O Th O O O O Ge Ge O Ge Th O Ge O O O Ge O O", "tags": "111010101100111010101010011111110101000001110000000000011001110011110001112212122212112122222111111122121221212212112121112111222212211221112122111111111111111111111111", "positions_angstrom": [[2.276, 5.664, 11.668], [7.773, 8.354, 9.605], [9.752, 2.348, 11.992], [5.884, 2.443, 5.475], [0.702, 1.781, 11.521], [0.564, 1.267, 5.39], [7.214, 1.685, 12.1], [8.22, 1.629, 8.275], [8.722, 6.009, 9.412], [2.856, 5.981, 10.154], [4.979, 0.571, 7.24], [3.121, 4.092, 7.658], [5.654, 1.06, 9.723], [0.407, 9.164, 9.724], [1.058, 8.038, 12.001], [8.508, 2.124, 5.235], [9.183, 9.119, 11.715], [9.2, 8.319, 5.852], [1.551, 8.342, 8.951], [8.0, 7.351, 5.246], [4.698, 0.802, 12.03], [5.835, 0.018, 8.493], [7.792, 8.453, 11.226], [1.862, 1.843, 8.752], [3.276, 1.653, 5.606], [4.26, 8.014, 8.959], [8.401, 2.045, 9.795], [3.197, 4.786, 9.133], [10.125, 5.764, 11.638], [0.943, 6.441, 12.275], [8.017, 4.2, 11.298], [1.612, 6.811, 9.498], [7.012, 6.582, 7.523], [8.628, 5.679, 11.016], [3.934, 6.487, 6.145], [3.005, 9.002, 9.233], [9.583, 1.3, 7.472], [5.411, 6.386, 5.45], [4.66, 1.943, 6.425], [0.157, 7.94, 5.203], [6.974, 6.236, 5.922], [0.784, 0.182, 11.879], [3.176, 1.628, 9.698], [8.317, 2.589, 11.305], [1.915, 0.639, 7.661], [9.534, 1.0, 5.868], [1.792, 3.168, 7.79], [2.84, 7.321, 5.286], [8.152, 7.243, 8.483], [7.395, 0.229, 8.087], [2.162, 9.77, 5.4], [4.149, 7.168, 7.586], [7.429, 4.682, 5.604], [3.195, 5.057, 6.37], [1.643, 8.293, 5.783], [6.301, 0.257, 14.088], [4.2, 6.929, 10.179], [9.048, 9.944, 5.601], [7.467, 2.858, 7.517], [6.661, 9.47, 11.796], [4.617, 3.201, 11.285], [6.246, 0.408, 12.45], [4.41, 3.12, 7.514], [1.981, 0.748, 6.015], [4.489, 1.751, 10.631], [0.701, 1.904, 9.876], [5.512, 8.995, 8.838], [1.854, 2.549, 12.31], [7.337, 3.072, 5.909], [9.196, 7.953, 7.455], [1.437, 8.235, 7.38], [0.241, 9.277, 11.345], [7.394, 3.173, 20.032], [9.969, 6.108, 19.347], [2.252, 0.474, 23.369], [0.5, 6.873, 23.793], [5.544, 0.943, 16.859], [2.256, 9.721, 21.785], [0.19, 3.97, 17.355], [5.753, 9.728, 21.781], [9.252, 0.476, 23.367], [5.753, 7.201, 21.982], [9.442, 10.366, 19.603], [5.752, 0.478, 23.366], [7.461, 8.462, 19.987], [9.932, 9.338, 17.82], [5.752, 1.951, 21.976], [7.272, 2.159, 18.032], [7.504, 8.315, 22.265], [7.503, 4.433, 23.738], [5.752, 5.728, 23.37], [0.504, 3.061, 22.267], [4.004, 4.432, 23.742], [0.583, 3.486, 20.064], [5.666, 9.841, 19.593], [0.742, 2.089, 17.896], [1.593, 9.232, 15.649], [6.24, 5.619, 15.775], [2.705, 3.682, 15.542], [4.215, 0.596, 19.778], [0.503, 4.431, 23.738], [9.253, 7.196, 21.972], [0.359, 8.723, 20.132], [7.506, 6.875, 23.792], [5.498, 3.275, 18.016], [7.504, 3.065, 22.264], [2.253, 7.194, 21.979], [8.229, 7.092, 17.488], [4.002, 8.313, 22.269], [9.223, 4.29, 19.505], [7.503, 9.683, 23.74], [0.501, 9.68, 23.736], [7.566, 5.613, 20.084], [2.253, 1.944, 21.978], [0.093, 1.028, 16.328], [1.981, 6.07, 18.561], [4.001, 6.874, 23.797], [5.71, 4.528, 19.659], [9.254, 1.947, 21.978], [9.565, 8.711, 15.085], [4.021, 5.768, 19.959], [2.456, 4.451, 19.798], [4.002, 3.064, 22.267], [3.906, 7.206, 18.538], [4.731, 8.049, 14.925], [0.449, 7.536, 18.48], [2.252, 5.724, 23.371], [5.752, 4.479, 21.783], [4.002, 1.624, 23.793], [4.004, 9.682, 23.742], [2.504, 10.15, 19.613], [7.502, 1.625, 23.791], [9.25, 9.724, 21.782], [8.867, 5.851, 15.107], [1.778, 5.003, 16.689], [9.254, 4.473, 21.781], [0.503, 1.622, 23.796], [4.18, 5.358, 13.904], [3.922, 2.423, 16.761], [4.04, 3.306, 20.227], [9.252, 5.727, 23.364], [9.3, 1.942, 18.687], [0.504, 8.31, 22.264], [2.255, 4.473, 21.786], [5.052, 8.881, 17.927], [5.4, 2.928, 15.027], [4.743, 6.34, 15.193], [0.821, 6.333, 13.912], [3.61, 6.236, 16.63], [7.85, 1.87, 16.125], [3.718, 9.7, 16.005], [5.833, 6.361, 18.48], [3.539, 1.198, 15.126], [0.563, 6.737, 16.523], [4.01, 8.514, 20.194], [10.152, 7.042, 15.049], [6.366, 1.505, 15.317], [7.384, 0.4, 19.151], [0.048, 9.814, 16.128], [3.686, 3.25, 13.376], [8.01, 4.325, 17.678], [7.404, 6.989, 19.039], [7.74, 6.885, 11.716], [0.767, 0.741, 19.575], [2.562, 3.494, 18.0], [7.797, 5.638, 16.492], [2.635, 0.952, 17.688], [2.323, 8.64, 18.238]]}, "structure_after_r2SCAN": {"cell_angstrom": [10.5, 10.5, 29.0], "elements": "O O O O Si O O Si O Si O Si O O O O O Si Si O O Si Si Si O Si O O O Si O O O Si Si O O O Si O Si O O Si O Si O O Si O O O O O Si O O O O O O Si O Si Si O O O Si O O Si O O Hf O O O O O Hf O Hf Hf O O O Hf Hf O Hf Hf O O Hf Hf O O O O O O O O O Hf O O Hf Hf O O O O O O O Hf O O O Hf Hf Hf O Hf Hf O O O Hf O O O Hf O O O Hf O Hf O Hf O O O Ge O O O Th O O O O Ge Ge O Ge Th O Ge O O O Ge O O", "tags": "111010101100111010101010011111110101000001110000000000011001110011110001112212122212112122222111111122121221212212112121112111222212211221112122111111111111111111111111", "positions_angstrom": [[2.302, 5.62, 11.613], [7.778, 8.354, 9.592], [9.754, 2.296, 12.004], [5.884, 2.443, 5.475], [0.704, 1.739, 11.519], [0.564, 1.267, 5.39], [7.21, 1.671, 12.083], [8.22, 1.629, 8.275], [8.715, 5.996, 9.394], [2.891, 5.978, 10.126], [4.979, 0.571, 7.24], [3.121, 4.092, 7.658], [5.68, 1.064, 9.712], [0.397, 9.138, 9.717], [1.062, 8.002, 11.986], [8.508, 2.124, 5.235], [9.18, 9.102, 11.711], [9.2, 8.319, 5.852], [1.559, 8.342, 8.946], [8.0, 7.351, 5.246], [4.698, 0.809, 11.983], [5.835, 0.018, 8.493], [7.8, 8.432, 11.207], [1.862, 1.843, 8.752], [3.276, 1.653, 5.606], [4.265, 8.018, 8.954], [8.417, 2.037, 9.794], [3.227, 4.781, 9.119], [10.144, 5.744, 11.579], [0.976, 6.394, 12.204], [8.035, 4.182, 11.304], [1.642, 6.807, 9.48], [7.012, 6.582, 7.523], [8.633, 5.66, 10.994], [3.934, 6.487, 6.145], [3.01, 9.003, 9.24], [9.583, 1.3, 7.472], [5.411, 6.386, 5.45], [4.66, 1.943, 6.425], [0.157, 7.94, 5.203], [6.974, 6.236, 5.922], [0.799, 0.141, 11.875], [3.187, 1.622, 9.671], [8.332, 2.573, 11.304], [1.915, 0.639, 7.661], [9.534, 1.0, 5.868], [1.792, 3.168, 7.79], [2.84, 7.321, 5.286], [8.152, 7.243, 8.483], [7.395, 0.229, 8.087], [2.162, 9.77, 5.4], [4.149, 7.168, 7.586], [7.429, 4.682, 5.604], [3.195, 5.057, 6.37], [1.643, 8.293, 5.783], [6.314, 0.16, 14.0], [4.226, 6.931, 10.169], [9.048, 9.944, 5.601], [7.467, 2.858, 7.517], [6.641, 9.45, 11.712], [4.66, 3.21, 11.203], [6.246, 0.379, 12.377], [4.41, 3.12, 7.514], [1.981, 0.748, 6.015], [4.505, 1.759, 10.58], [0.706, 1.874, 9.876], [5.513, 8.998, 8.834], [1.874, 2.508, 12.274], [7.337, 3.072, 5.909], [9.196, 7.953, 7.455], [1.437, 8.235, 7.38], [0.24, 9.243, 11.337], [7.537, 3.061, 19.84], [10.057, 6.03, 19.153], [2.388, 0.356, 23.175], [0.636, 6.754, 23.599], [5.652, 0.84, 16.738], [2.392, 9.602, 21.591], [0.289, 3.88, 17.258], [5.889, 9.61, 21.588], [9.387, 0.357, 23.173], [5.889, 7.083, 21.788], [9.552, 10.264, 19.416], [5.888, 0.359, 23.172], [7.605, 8.346, 19.802], [10.052, 9.242, 17.643], [5.888, 1.833, 21.782], [7.387, 2.047, 17.875], [7.64, 8.196, 22.071], [7.639, 4.314, 23.544], [5.888, 5.609, 23.176], [0.64, 2.942, 22.073], [4.14, 4.313, 23.548], [0.712, 3.368, 19.889], [5.787, 9.71, 19.387], [0.855, 1.968, 17.724], [1.682, 9.122, 15.462], [6.321, 5.532, 15.594], [2.778, 3.585, 15.401], [4.342, 0.461, 19.589], [0.639, 4.312, 23.544], [9.389, 7.078, 21.778], [0.519, 8.625, 19.952], [7.642, 6.756, 23.598], [5.619, 3.172, 17.858], [7.639, 2.946, 22.07], [2.389, 7.075, 21.785], [8.324, 6.985, 17.282], [4.137, 8.194, 22.075], [9.368, 4.193, 19.295], [7.639, 9.564, 23.546], [0.637, 9.562, 23.542], [7.704, 5.496, 19.91], [2.389, 1.825, 21.784], [0.206, 0.933, 16.143], [2.092, 5.976, 18.408], [4.136, 6.755, 23.603], [5.846, 4.43, 19.479], [9.39, 1.828, 21.784], [9.635, 8.616, 14.925], [4.146, 5.647, 19.772], [2.586, 4.336, 19.612], [4.138, 2.945, 22.073], [4.032, 7.085, 18.356], [4.838, 7.971, 14.74], [0.586, 7.446, 18.313], [2.388, 5.605, 23.177], [5.888, 4.361, 21.59], [4.138, 1.505, 23.599], [4.14, 9.563, 23.548], [2.618, 10.033, 19.429], [7.638, 1.506, 23.597], [9.386, 9.606, 21.588], [8.96, 5.727, 14.937], [1.859, 4.915, 16.532], [9.39, 4.355, 21.587], [0.638, 1.503, 23.602], [4.241, 5.296, 13.741], [4.031, 2.326, 16.626], [4.168, 3.195, 20.04], [9.388, 5.608, 23.171], [9.418, 1.798, 18.498], [0.64, 8.191, 22.07], [2.391, 4.354, 21.592], [5.168, 8.76, 17.726], [5.49, 2.85, 14.934], [4.834, 6.267, 15.016], [0.907, 6.225, 13.83], [3.698, 6.148, 16.453], [7.963, 1.76, 15.958], [3.807, 9.601, 15.846], [5.964, 6.268, 18.326], [3.636, 1.107, 14.996], [0.636, 6.639, 16.384], [4.136, 8.39, 20.004], [10.212, 6.948, 14.921], [6.453, 1.423, 15.198], [7.497, 0.287, 18.987], [0.143, 9.721, 15.94], [3.752, 3.172, 13.295], [8.111, 4.22, 17.494], [7.56, 6.868, 18.857], [7.751, 6.867, 11.696], [0.884, 0.634, 19.405], [2.676, 3.4, 17.826], [7.876, 5.529, 16.309], [2.739, 0.845, 17.538], [2.459, 8.539, 18.036]]}, "run_times": ["melt and quench of 2 cells with the learned potential PET-MAD, 64 runs (168 atoms): 2,076 to 5,942 s each on 4 vCPUs (AMD EPYC, Intel Xeon).", "r²SCAN relaxation, 127 runs (168 atoms): 163 to 1,431 s each on 16 vCPUs (AMD EPYC, Intel Xeon).", "HSE06 single point, 4 runs (168 atoms): 518 to 877 s each on 16 vCPUs (AMD EPYC, Intel Xeon)."]}